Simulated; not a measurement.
{"film": "amorphous In–Ga–Zn oxide (In:Ga:Zn = 2:3:1)", "defect": "one added H", "method": "Plane-wave PAW DFT in VASP 6.6.1, with the potentials In_d, Ga_d_GW, Zn, O and H, at 450 eV, in a periodic amorphous cell of about 72 metal atoms, made self-consistent at the one k-point (¼, ¼, ¼). Each run begins with a rough one in PBEsol, which in a charged cell gives a BRMIX warning, as it starts from neutral atoms. Every run is a single point at a structure that r²SCAN relaxed in our DFT code, in a cell that a learned potential had quenched. A defect's structure is a minimum from a search about one site. It needn't be the lowest there, nor its charge the stable one. The cell has one defect for about 100 O, and a uniform background cancels any charge. Its O are matched to the perfect film's by the least movement, which also names any vacant site, and a distance from the defect is from the nearest of that site and its H. r²SCAN and LAK are meta-GGAs, and HSE06 is a screened hybrid. A quadrupole coupling, as NMR sees it, is C_Q = eQV_zz/h, where V_zz is the largest principal value in size of the electric field gradient at the nucleus, with the atoms at rest and no spin. η is that tensor's asymmetry, from 0 to 1, and near 1 the sign of C_Q means little. Q is 2.85783 for ²H, −25.58 for ¹⁷O, 772 for ¹¹⁵In, 107 for ⁷¹Ga and 122 for ⁶⁷Zn, in mb (Pyykkö, Mol. Phys. 116, 1328, 2018), the last good to 8%. The cores are frozen, so their polarisation is left out. The atoms described are any H, any hydroxyl's O, the nearest metal to any H on metal and, where electrons are trapped, the nearby metal or pair of metals whose spheres gain most s electrons in r²SCAN. Beside an H, those must also match the metals that hold the electrons in our DFT code. If that leaves no O or no metal, the most changed one is added, which is that within 4 Å whose 1s level the defect moves most, up or down. In, Ga and Zn count as bonded to O within 2.65, 2.35 and 2.5 Å, and to H within 2.45, 2.2 and 2.25, and H to O within 1.3.", "film's_making": "The film is modelled by 8 cubic, periodic and stoichiometric cells of 174 atoms, with no surface and no hydrogen of their own. A learned potential cooled each from a melt, at 10 K/ps from 1,900 to 700 K, at no pressure. r²SCAN relaxed the cells to zero pressure, though a cube keeps a shear stress of about 1 GPa, and aged them: it put a vacancy (neutral, and +2) or a proton at each O, or a hydride beside each metal atom, relaxed, undid that and relaxed again, and kept any form that was over 0.04 eV lower with no O–O or metal–metal bond. A wider search can still find lower ones. A sputtered or ALD film isn't made so, and its structure may differ.", "known_errors": "Against PySCF's r²SCAN with all electrons in 11 small molecules, the gradients at In, Ga and Zn were on average 10 to 12% too small with the usual potentials, and 2 to 4% with semicore ones, which free the next s and p shells. With either they were about 4% too small at O, and 3% too large at H. In four cells of amorphous InGaZnO₄, semicore potentials raised In's by 10%, Ga's by 9% and Zn's by 4%. No value here is corrected for that. In five defects' cells with the usual potentials, a cutoff of 600 eV or four k-points moved an element's in r²SCAN by under 1% on average. No larger cell was tried, and no second code has repeated a film.", "lab_check": "Against seven measured couplings of Zn, Ga and O in crystalline oxides and hydroxides, r²SCAN's median miss was 20%, which misses our bar of 15%, LAK's 20% and HSE06's 18%. r²SCAN's were 20 to 26% too small at three Ga, 43% at the one Zn, and up to 17% too large at three O. With semicore potentials, which we tried afterwards, its median miss was 18%. We found none at In or H, or in a film.", "series": "Quadrupole couplings: added H atoms in amorphous In–Ga–Zn oxide (In:Ga:Zn = 2:3:1)", "cell": {"name": "cell 6, site 103", "atoms_with_no_defect": "In24 Ga36 Zn12 O102", "side_Å": 13.13, "film's_density_g/cm³": 5.81}, "charge": "−1", "hydrogen_is": "H on metal", "atoms_within_4_Å_of_the_defect_or_described_below,_by_their_numbers_in_this_cell,_xyz_in_Å": "H 174: 0.00 0.00 0.00; Ga 30: -1.85 0.17 -0.32; Ga 49: 1.66 -0.71 0.78; In 1: 0.76 1.44 -1.14; O 103: 2.01 1.22 0.58; O 127: -1.23 0.80 -1.97; O 119: -1.80 1.25 1.19; O 81: 0.44 -1.14 2.20; O 140: -1.98 -1.60 0.16; Zn 66: -0.52 0.52 2.45; O 94: 1.17 -0.55 -2.24; O 153: 1.10 -2.34 0.02; O 98: -0.53 3.06 -0.61; In 7: -0.79 -2.92 1.23; Ga 33: 0.98 -2.64 -1.79; O 106: 0.62 2.09 2.87; O 145: -0.73 -2.52 -2.57; In 11: -0.59 -0.63 -3.58; O 85: 3.54 -0.91 0.80; O 168: -3.79 0.22 -0.40; Ga 24: 1.89 3.03 1.57; In 18: -1.93 3.37 0.94", "about_this_form": ["This form came from a search for H on metal, which usually isn't the lowest at this charge: in r²SCAN a hydroxyl beside a metal–metal bond is often lower."], "nuclei": [{"nucleus": "²H of atom 174", "is": "an H on metal", "neighbours_(and_how_many_O_each_metal_has)": "Ga at 1.89 Å (4 O), Ga at 1.97 Å (4 O), In at 1.99 Å (5 O); nearest O at 2.42 and 2.46 Å", "C_Q_MHz": {"r²SCAN": -0.036, "LAK": -0.037, "HSE06": -0.038}, "η": {"r²SCAN": 0.61, "LAK": 0.58, "HSE06": 0.68}}, {"nucleus": "¹⁷O of atom 85", "is": "the most changed O within 4 Å", "neighbours_(and_how_many_O_each_metal_has)": "Ga at 1.89 Å (4 O), In at 2.08 Å (6 O), In at 2.12 Å (6 O)", "from_the_defect_Å": 3.74, "in_the_perfect_film": "Ga at 1.86 Å (4 O), In at 2.11 Å (6 O), In at 2.11 Å (5 O)", "moved_from_there_Å": 0.09, "in_the_perfect_film_in_r²SCAN": {"C_Q_MHz": 4.66, "η": 0.5}, "C_Q_MHz": {"r²SCAN": 4.4, "LAK": 4.09, "HSE06": 4.58}, "η": {"r²SCAN": 0.44, "LAK": 0.51, "HSE06": 0.39}}, {"nucleus": "⁷¹Ga of atom 30", "is": "the nearest metal to an H on metal", "neighbours": "O at 1.84, 1.86, 1.87 and 1.94 Å; H at 1.89 Å; nearest metal In at 3.02 Å", "from_the_defect_Å": 1.89, "in_the_perfect_film": "O at 1.82, 1.82, 1.84 and 1.87 Å; nearest metal In at 2.95 Å", "moved_from_there_Å": 0.23, "in_the_perfect_film_in_r²SCAN": {"C_Q_MHz": 11.9, "η": 0.44}, "C_Q_MHz": {"r²SCAN": 10.7, "LAK": 10.9, "HSE06": 11.3}, "η": {"r²SCAN": 0.57, "LAK": 0.56, "HSE06": 0.57}}], "other_atoms_within_4_Å": {"columns": "the atom (and its neighbours), its distance from the defect in Å, C_Q in MHz in the perfect film in r²SCAN, the same here in r²SCAN, LAK and HSE06, and η here in r²SCAN", "rows": ["Ga 49 (4 O and 1 H, was 4 O) 1.97 25.2 24.4 24.6 25.2 0.52", "In 1 (5 O and 1 H, was 5 O) 1.99 162 -119 -118 -126 0.37", "O 103 (In2Ga2, was InGa2) 2.42 5.19 4.25 3.96 4.46 0.45", "O 127 (In2Ga2) 2.46 3.87 -3.37 -3.25 -3.43 0.79", "O 119 (In2GaZn) 2.49 2.88 -2.23 -2.16 -2.26 0.99", "O 81 (In2GaZn) 2.52 1.32 -1.59 -1.62 -1.60 0.47", "O 140 (In2Ga) 2.55 4.28 3.85 3.55 4.10 0.69", "Zn 66 (4 O) 2.56 21.3 23.1 23.6 23.2 0.60", "O 94 (In3Ga) 2.59 2.88 2.49 2.36 2.59 0.49", "O 153 (InGa3, was InGa2) 2.59 -4.24 -3.34 -3.21 -3.42 0.51", "O 98 (In2Ga) 3.17 4.98 5.29 4.92 5.55 0.24", "In 7 (6 O) 3.26 -236 -285 -284 -297 0.42", "Ga 33 (5 O) 3.33 16.9 13.9 14.2 14.3 0.68", "O 106 (Ga2Zn2) 3.60 -1.55 1.60 1.49 1.68 0.77", "O 145 (InGa2Zn) 3.67 4.02 3.99 3.77 4.17 0.60", "In 11 (6 O) 3.68 97 103 102 107 0.50", "O 168 (InGa2) 3.82 3.74 3.92 3.66 4.09 0.55", "Ga 24 (5 O) 3.90 -20.5 19.9 20.0 20.7 0.75", "In 18 (5 O) 4.00 117 108 107 114 0.49"]}, "run_times": ["r²SCAN ground state, with core levels and field gradients, in VASP, 2 runs (174 to 175 atoms): 623 to 1,086 s each on 16 vCPUs (AMD EPYC, Intel Xeon).", "LAK ground state, with core levels and field gradients, in VASP (175 atoms): 775 s on 16 vCPUs (AMD EPYC).", "HSE06 ground state, with core levels and field gradients, in VASP (175 atoms): 3,761 s on 16 vCPUs (AMD EPYC)."]}